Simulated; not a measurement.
{"formula": "Fe3Co5", "space_group": "P4/mmm", "property": "magnetocrystalline anisotropy and orbital moments", "method": {"name": "r²SCAN with spin–orbit coupling, in the projected form, by second variation, summed by tetrahedra, without the spins' canting", "program": "dft", "known_error": "On 20 ferromagnetic metals in our tests, given their measured structures and orders, it had the measured easy direction for 16 and the anisotropy constant within a factor of two for 10, but another order can reverse its sign. r²SCAN has no unique form for spins that can tilt. On 60 random magnets with small cells, in the DFT code but with smearing, older PAW data and coarser k-meshes, the spin–orbit part in its multicollinear form, which we trust less, differed from the projected form's by a median of 21%, and had the other sign for 6."}, "notes": ["The anisotropy field is 2K/M, the magnetic hardness is √(K/μ₀M²), and the bound on the energy product is for a coercivity as large as that field.", "The anisotropy is for 0 K, and includes the dipolar energy. We haven't tested the orbital moments against measurements.", "An element's sites are numbered as they come in the structure.", "The remaining notes are on the crystal's structure and ground state.", "r²SCAN puts the magnetic metals Cr, Fe and Co too low in energy beside many of their compounds, so one that has been made can seem unstable, most of all where that element is among its competing phases.", "r²SCAN can give a metal moments that are too large, or that the real one lacks, and can choose the wrong order."], "structure": {"cell": {"a": 5.65, "c": 2.832}, "sites": [["Fe", "1a", 0, 0, 0], ["Fe", "2f", 0, 0.5, 0], ["Co", "1c", 0.5, 0.5, 0], ["Co", "4k", 0.2507, 0.2507, 0.5]], "relaxed_in": "r²SCAN", "starting_structure": "a calculated one from the Alexandria database"}, "values": {"anisotropy_constant_MJ_per_m3": 0.49, "anisotropy_energy_meV_per_magnetic_atom": 0.035, "easy_axis": "c", "direction_is_clear_of_the_k_point_error": true, "anisotropy_field_T": 0.53, "magnetic_hardness_parameter": 0.34, "bound_on_the_energy_product_kJ_per_m3": 760, "spin_magnetisation_T": 2.33, "orbital_moments_μB": {"spins along c": {"Fe1": 0.054, "Fe2": 0.059, "Co1": 0.091, "Co2": 0.065}, "spins along a": {"Fe1": 0.054, "Fe2": 0.055, "Co1": 0.085, "Co2": 0.065}}}, "ground_state": {"method": "r²SCAN", "program": "dft", "energy_above_hull_meV_per_atom": 17, "magnetic_order": "ferromagnetic"}, "notes_on_the_results": {"notes": ["Spin–orbit coupling is added to the collinear state by second variation. In r²SCAN the spin moments within atomic spheres are Fe1 3.01, Fe2 3.04, Co1 2.07, Co2 1.97 μB. The magnetic atoms are taken to be those of Fe1, Fe2, Co1 and Co2.", "The easy axis is c. Spins at right angles to it, along a, cost 0.0347 meV per magnetic atom more, so K = 0.49 MJ/m³, to within about 0.04 from the k-points and how they are summed.", "In meV per magnetic atom, the energy along a less that along c is made of +0.0284 from spin–orbit coupling in second variation with smearing, +0.0056 from removing the smearing and +0.0007 from the dipolar fields between the atoms (without a sample's shape). Half the change in each element's spin–orbit energy is Fe +0.0147, Co +0.0139. That splits what two elements cause together equally between them, and would add up to the first part if second order were exact.", "Orbital moments are means over a site's atoms, projected on orthogonalised (Löwdin) atomic orbitals, in second variation, and positive where parallel to the atom's spin.", "The dipolar part is summed over the spin density of the run without spin–orbit coupling. It leaves out each atom's field on itself, taking an atom to be all the points that lie nearest to it.", "In its projected form, r²SCAN sees the spin density only along the direction that is being tested, so a tilt of the spins away from that direction has no exchange field. Symmetry lets the spins cant when they lie along some of these directions. The projected form leaves out the energy of that canting, which can exceed the whole anisotropy, and reverse its sign.", "The finest k-mesh has 4,000 points. The directions' energies are summed on it by tetrahedra, which have no smearing but converge more slowly with the k-mesh. The density, the spin and orbital moments and the elements' shares have a Gaussian smearing of 0.1 eV. The PAW data and the cutoff, of 561 eV, are the defaults of the DFT code."]}, "run_times": {"this_property": ["r²SCAN single point (8 atoms, 500 k-points, spin-polarised): 34 s on 4 vCPUs (Intel Xeon).", "NumPy and SciPy, dipolar sum over the spin density: 5 s on 4 vCPUs (Intel Xeon).", "r²SCAN single point with force-theorem magnetic anisotropy, continued from the converged state (8 atoms, 500 k-points, 4,000-point k-mesh for the non-self-consistent bands, spin-polarised): 4.3 min on 4 vCPUs (Intel Xeon).", "Together these used 20 vCPU-minutes."]}}